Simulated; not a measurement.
{"fragment": "NH2NH", "formula": "H3N2", "covered_by": "acac*, 3 in the cell, or 1.9 a nm²", "abbreviations": {"acac": "acetylacetonate, C5H7O2"}, "face": "Ir(111)", "about": "Part of a network of reactions for the thermal atomic layer deposition of Ir on itself. The slab was cut from the crystal at rev-vdW-DF2's lattice (a = 3.859 Å), and is 11.1 Å thick, with its lowest 67% of atoms held. In rev-vdW-DF2's tests of this slab with Cl, CO and an adatom, a finer k-mesh than the energies' moved an energy of adsorption by up to 0.02 eV (1.0%), a wider cell (where the site was the same) by 0.05 eV (2.3%), and more held layers by 0.06 eV (2.9%), where the percentages are of those energies' mean size.", "method": "Plane-wave PAW DFT in our DFT code. rev-vdW-DF2 made the structures and vibrations, from starts that learned potentials proposed, and r²SCAN+rVV10, optB88-vdW and RPBE are single points on those structures. optB88-vdW is close kin to rev-vdW-DF2, so their agreement shows little. RPBE has no dispersion, so it binds large fragments too weakly, to the slab and to each other. A star marks what is adsorbed. Energies are electronic, with no zero-point energy unless they say so. PET-MAD ran with D3 dispersion. The slab is Ir150, with its lowest 100 atoms held, in a cell of 1.61 nm² by 30 Å, with a dipole correction. Its k-mesh is 2×2 shifted for structures and 3×3 shifted for energies, which are extrapolated from a Gaussian smearing of 0.2 eV. Each energy had a search for lower electronic states. rev-vdW-DF2's also tested for a magnet, and the other methods have spin only where it found one. In a bond or a structure the slab's atoms are marked (s) and the layer's (l), and z is from the slab's highest atom under the layer alone. Atoms count as bonded within 1.22 times the sum of their covalent radii plus 0.1 Å, and hollows of different stacking aren't told apart. Wavenumbers are with the slab held still, so by the reduced mass the stretch of a bond to one of its atoms is too low, by up to about half where that atom is much the lighter. The layer is held still too, so the stretch of a heavy atom's bond to one of its light atoms can be several times too low. The layer's copies are spectators, and whatever the equation names is added to them. Every structure has that same count, which stay whole on the slab but are arranged anew, and its energy is taken against the layer alone, as its own search arranged it, which needn't be the lowest way. What is added can squeeze the spectators into the rest of a small cell, which can cost more than on a wide face at this coverage. Only a metal atom that is added, bare or in a complex, may bond to spectators, and not if one of its ligands is their like. Any other bond to one counts as another species, and so as another step. Whether such a layer would form, or last at a process's temperature, isn't tested here.", "the_layer_alone_in_rev-vdW-DF2": {"copies_by_their_bonds": {"C to 1 Ir (×2); O to 1 Ir (×2)": 3}}, "known_errors": ["Against 9 binding energies of H, O and small molecules on Ru, Rh and Ir, derived from measurements, the mean absolute error was 0.33 eV (29% of the mean size) in rev-vdW-DF2, 0.49 (43%) in r²SCAN+rVV10, 0.33 (29%) in optB88-vdW and 0.29 (25%) in RPBE. In rev-vdW-DF2, all of them were too strong. RPBE's error is mostly that of NH₃ and two alkanes, which it binds too weakly or not at all. In rev-vdW-DF2, 7 differences between them of over 0.2 eV (0.61 on average) were 25% off, and 100% had the right sign. So rev-vdW-DF2 missed our pass mark (0.2 eV and 25%, with differences under 50% off and 85% right in sign). Trends between faces are barely tested. No measured case had a halogen, a precursor or a large ligand, or was on Mo or a compound.", "That check is of clean faces. Among spectators only two values were checked, water's binding among O on Ru and CO's barrier to burning among O on Rh (with 0.44 of a layer, against the measured 0.5), and the mean absolute error was 0.18 eV (20% of the mean size) in rev-vdW-DF2, 0.33 (37%) in r²SCAN+rVV10, 0.18 (21%) in optB88-vdW and 0.27 (30%) in RPBE. These are too few for a pass.", "A lower arrangement may exist. A fragment that is no step's reactant has seldom had such a start.", "Of 161 random states and tops on covered faces, a search twice as long from another seed found one lower by over 0.1 eV for 29 (18%), by 1.12 eV at most, and only a higher one for 25. It found one for 1 of the 2 that had none.", "In 14 random cases with no spin in the narrower cells, VASP's r²SCAN+rVV10 gave the saddles' heights over their two ends within 0.008 eV of this program's on average (1.0% of their mean size), and 0.04 eV at worst."], "search": "The learned potential PET-MAD relaxed 73 starts, and then 32 changes to the lowest. Another learned potential relaxed the lowest again. DFT relaxed 4 of the proposed structures.", "reaction": "2 NH3(g) → NH2NH* + 1.5 H2(g)", "its_energy_eV": {"covered": {"rev-vdW-DF2": 0.71, "r²SCAN+rVV10": 0.64, "optB88-vdW": 0.73, "RPBE": 1.87, "range": "1.23 eV, 125% of their mean size (0.09 eV without RPBE)", "signs": "agree"}, "clean": {"rev-vdW-DF2": 0.34, "r²SCAN+rVV10": 0.27, "optB88-vdW": 0.41, "RPBE": 1.41}}, "rise_from_the_clean_face_eV": {"rev-vdW-DF2": 0.36, "r²SCAN+rVV10": 0.36, "optB88-vdW": 0.32, "RPBE": 0.46, "range": "0.14 eV, 37% of their mean size (0.04 eV without RPBE)", "signs": "agree"}, "in_rev-vdW-DF2": {"bonded": "N to 2 Ir; N to 1 Ir", "bonded_on_the_clean_face": "N to 2 Ir; N to 1 Ir", "bonds_to_the_slab_Å": {"N1–Ir(s)": [2.11, 2.12], "N3–Ir(s)": [2.15]}, "own_bonds_Å": {"N1–H2": 1.03, "N1–N3": 1.45, "N3–H4": 1.03, "N3–H5": 1.03}, "bader_charge_e": -0.14, "bader_charges_e": {"N1": -0.65, "H2": 0.38, "N3": -0.66, "H4": 0.39, "H5": 0.39}, "work_function_eV": {"the_layer_alone": 4.07, "with_it": 3.7}, "wavenumbers_cm-1": "205 252 355 403 507 680 740 883 1036 1189 1272 1530 3250 3307 3354", "to_the_nearest_spectators_Å": ["H5–H(l) 2.28", "H4–H(l) 3.10", "H2–H(l) 3.31"], "structure_Å": "N1 0.00 0.00 1.56; H2 -0.54 -0.30 2.38; N3 1.22 0.69 1.92; H4 1.02 1.56 2.44; H5 1.86 0.07 2.44; Ir(s) 0.43 -1.34 -0.02; Ir(s) -0.90 1.02 -0.05; Ir(s) 1.87 1.05 -0.09; H(l) 3.73 1.13 3.21; H(l) -1.84 2.54 3.09; H(l) -2.46 -2.95 2.91"}, "notes": ["Some of the clean face's values are from a cell of another width."], "run_times": ["a search for a fragment's layers with the learned potential PET-MAD (276 atoms): 7,503 s on 16 vCPUs (AMD EPYC).", "anneals by molecular dynamics, and relaxations with a learned potential, and not DFT (192 atoms): 112 s on one shared H100.", "relaxations with a learned potential, and not DFT, 2 runs (192 to 197 atoms): 1 to 3 s each on one shared H100.", "rev-vdW-DF2 relaxation of a slab in our DFT code, 8 runs (192 to 197 atoms): 478 to 1,027 s each on 16 vCPUs (AMD EPYC, Intel Xeon).", "a run of our DFT code that needed more memory, 3 runs (192 to 197 atoms): 279 to 428 s each on 16 vCPUs (AMD EPYC, Intel Xeon).", "rev-vdW-DF2 single point on a slab in our DFT code, with a search for lower electronic states, 3 runs (192 to 197 atoms): 755 to 841 s each on 32 vCPUs (AMD EPYC).", "a search for a fragment's poses with the learned potential PET-MAD (155 atoms): 310 s on 16 vCPUs (Intel Xeon).", "a search for a fragment's poses among spectators with the learned potential PET-MAD (197 atoms): 1,042 s on 16 vCPUs (Intel Xeon).", "r²SCAN+rVV10 single point on a slab in our DFT code, with a search for lower electronic states, 2 runs (192 to 197 atoms): 957 to 2,461 s each on 16 vCPUs (AMD EPYC, Intel Xeon).", "optB88-vdW single point on a slab in our DFT code, with a search for lower electronic states, 2 runs (192 to 197 atoms): 366 to 372 s each on 16 vCPUs (AMD EPYC).", "RPBE single point on a slab in our DFT code, with a search for lower electronic states, 2 runs (192 to 197 atoms): 283 to 490 s each on 16 vCPUs (AMD EPYC, Intel Xeon).", "rev-vdW-DF2 single point on a slab in our DFT code, with a search for lower electronic states (192 atoms): 160 s on 16 vCPUs (AMD EPYC).", "rev-vdW-DF2 force constants of an adsorbate by finite differences in our DFT code (197 atoms): 2,180 s on 16 vCPUs (AMD EPYC)."]}